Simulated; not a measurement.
{"formula": "BaHf(PO4)2", "space_group": "C2/m", "property": "point defect", "of": {"defect": "Co on Hf's site"}, "method": {"name": "r²SCAN supercell at one k-point, searched from several starting structures in PBEsol, corrected for its size, and set against HSE06's band edges", "program": "VASP 6.6.1, with our DFT code for the band edges and the permittivity, and pydefect 0.10.1 for the correction", "known_error": "Twenty-nine levels of Ti to Cu, nearly all in tetrahedral semiconductors, were 0.2 eV from measured ones on average, but both in gaps of over 3.5 eV were 0.8 too high; formation energies were 0.5 eV off for Schottky and Frenkel pairs, nearly all in halides, and a like calculation of neutral oxygen vacancies was 0.8 eV off."}, "notes": ["Charges from +3 to −3 were calculated, in a supercell of 48 atoms whose images lie 9.5 Å apart. There, at one mean-value k-point, away from Γ, VASP relaxed 35 defect structures with PBEsol, and then, with r²SCAN, the best at each charge that the defect held. A relaxation stops, often at its first step in the second functional, once it is predicted to gain under 4 meV more in the first or 8 meV in the second, and that gain is counted. One that runs out of steps may have up to 50 meV left. The size correction (after Kumagai and Oba) uses a static permittivity of 8.1 to 17.8 by axis.", "The band edges are HSE06's, by our DFT code, 6.8 eV apart. Aligned by the mean electrostatic potential, HSE06's valence-band top lies 0.81 eV below r²SCAN's, and its conduction-band bottom 0.43 eV above r²SCAN's, whose gap is 5.58 eV with the supercell's settings. These values leave out spin–orbit coupling, which narrows the ground state's gap by 0.02 eV. Unless it is said below, a deep level stays put while those edges move, so its depth changes by that edge's shift.", "Only the nearest neighbours are listed, so longer bonds may be left out.", "The remaining notes are on the crystal's structure and ground state.", "The gap in r²SCAN is typically 20 to 30% too narrow, by our tests."], "caution": "Some of these results are doubtful; see the notes after them.", "values": {"stable_charges": null, "transition_levels": null}, "structure": {"cell": {"a": 8.546, "b": 5.313, "c": 7.892, "beta": 93.46}, "sites": [["Ba", "2a", 0, 0, 0], ["Hf", "2c", 0, 0, 0.5], ["P", "4i", 0.3636, 0, 0.719], ["O", "4i", 0.2282, 0, 0.5828], ["O", "4i", 0.313, 0, 0.8991], ["O", "8j", 0.0349, 0.2637, 0.3111]], "relaxed_in": "r²SCAN", "starting_structure": "a calculated one from the Materials Project"}, "ground_state": {"method": "r²SCAN", "program": "our DFT code", "energy_above_hull_meV_per_atom": 0, "magnetic_order": "none"}, "notes_on_the_results": {"notes": ["The defect's levels aren't settled, since at a charge of −3 a run didn't finish or didn't settle.", "The study goes on without counting those runs of the defect, so none of the numbers below is settled. That leaves no calculated state at a charge of −3, though one there may be stable. It may lie far lower, so any formation energy below may be far too high, and any charge beyond those that were calculated is a guess. As the Fermi level rises through the gap, the defect's charge goes from +1 to 0, then −1, then −2. (+1/0) lies 1.04 eV above the valence-band top and 5.78 eV below the conduction-band bottom. (0/−1) lies 1.68 eV above the valence-band top and 5.15 eV below the conduction-band bottom. (−1/−2) lies 3.41 eV above the valence-band top and 3.42 eV below the conduction-band bottom.", "At a charge of −1, with four unpaired electrons and 81% of the atoms' spin on one Co, it has 6 O at 1.89 to 2.07 Å, where Hf had 6 O at 2.02 to 2.08 Å. At a charge of −2, with three unpaired electrons and 93% of the atoms' spin on one Co, it has 6 O at 1.98 to 2.17 Å, where Hf had 6 O at 2.02 to 2.08 Å. At a charge of 0, with five unpaired electrons and 68% of the atoms' spin on one Co, it has 6 O at 1.89 to 2.00 Å, where Hf had 6 O at 2.02 to 2.08 Å. At a charge of +1, with two unpaired electrons and 72% of the atoms' spin on one Co, it has 6 O at 1.85 to 1.90 Å, where Hf had 6 O at 2.02 to 2.08 Å.", "Formation energy, not settled: 0.50 eV with the Fermi level in mid-gap (1.20 eV at the valence-band top and −6.32 eV at the conduction-band bottom), under the conditions of growth that favour the defect most, with chemical potentials, counted from the elements at 0 K, of −1.96 eV for Co and −10.32 eV for Hf, in equilibrium with O₂ gas at 1000 K and 1 bar and solid BaCoP₂O₇ from the Materials Project. Where the energy is below zero, the defect would form until it had moved the Fermi level.", "At a charge of −1 the defect can capture an electron from the conduction-band bottom, which frees 3.42 eV. Its luminescence isn't settled, since its levels aren't, so these numbers are only for information. The atoms then move, by 3.2 amu^½ Å in mass-weighted distance, and give 1.11 eV to phonons, so the emission peaks at 2.30 eV. Of that relaxation, 0.59 eV is the correction for the cell's size, mostly for the ions' polarisation beyond it. The motion and its forces are only those within the cell. By the forces that set off that motion, the phonons' mean energy is 98 meV, and so the Huang–Rhys factor is 11. That makes the band 0.78 eV wide at half its height in the cold, and 0.79 eV at 300 K. The two states' parabolas cross 1.2 eV up, which is the classical barrier to capture without light. Any error in HSE06's gap passes into these energies.", "Where Co has a partly filled d or f shell, its levels are less sure, since r²SCAN misplaces such a shell. The spin isn't settled, since with one unpaired electron the charge of 0 lies only about 0.02 eV higher than with five. At a charge of +3 a state with two unpaired electrons lay lowest in PBEsol, but had some of its charge in a band. So the one that was kept, with no unpaired electrons, may be an excited state, and that charge more stable than it seems."]}, "run_times": {"this_property": ["Our DFT code, r²SCAN single point (12 atoms, 48 k-points): 9 s on 4 vCPUs (AMD EPYC).", "Our DFT code, HSE06 single point with band energies (12 atoms, 30 k-points, bands at 3 k-points): 56 s on 16 vCPUs (AMD EPYC).", "Our DFT code, r²SCAN single point with band energies (12 atoms, 108 k-points, bands at 4 k-points): 10 s on 4 vCPUs (AMD EPYC).", "Our DFT code, r²SCAN DFPT Γ-point phonons, permittivity and Born charges with their ground state (12 atoms, 48 k-points, further k-points of its own for the field's response): 26 s on 16 vCPUs (AMD EPYC).", "pydefect, finite-size charge corrections, 43 runs: 2 to 3 s each on 4 vCPUs, summing to 95 s.", "Its runs, timed or not, include those on the perfect crystal, and any on an element, but not those behind its hull of competing phases."]}}